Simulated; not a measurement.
{"formula": "Li2In2SiSe6", "space_group": "Cc", "property": "a U for most anions' p and metals' d shells, and the gap", "method": {"name": "ACBN0, starting from the crystal as relaxed in r²SCAN+rVV10", "program": "Octopus 16.4; Quantum ESPRESSO 7.5", "run_in": "PBEsol+U by ACBN0", "as_run": ["Octopus calculated a U, less its J, for each shell below, from its own orbitals and occupations by ACBN0, self-consistently in PBEsol, without spin or spin–orbit coupling and with no atom moved."], "by_quantity": ["band gap: PBEsol with ACBN0's U's"], "in_general": "ACBN0 gives most anions' p shells and most metals' filled or filling d shells a U, from their Hartree–Fock energy, self-consistently in PBEsol without spin–orbit coupling. Its orbitals aren't orthogonalised, which can change gaps by 1 eV. A magnet starts from its ground state's order, and its orbitals' states aren't searched. On 67 crystals, four magnetic, our tests missed measured gaps by 0.5 eV on average, and by up to 2.4. Octopus calculates the U's and the bands, and Quantum ESPRESSO checks the gap with the same U's. Our own scripts read the gaps from them."}, "notes": ["Octopus calculated a U, less its J, for each shell below, from its own orbitals and occupations by ACBN0, self-consistently in PBEsol, without spin or spin–orbit coupling and with no atom moved.", "The band edges were sought on the k-mesh, and at the ground state's own edges and nearest valleys."], "values": {"band_gap_by_ACBN0_in_eV": 2.42, "mean_U_of_the_most_electronegative_anion's_p_shell_by_ACBN0_in_eV": 4.7}, "structure": {"cell": {"a": 12.67, "b": 7.368, "c": 12.614, "beta": 109.92}, "sites": [["Li", "4a", 0, 0.1016, 0], ["Li", "4a", 0.2102, 0.3007, 0.6654], ["In", "4a", 0.0222, 0.4035, 0.3127], ["In", "4a", 0.3441, 0.0674, 0.0095], ["Si", "4a", 0.2749, 0.2328, 0.2516], ["Se", "4a", 0.0178, 0.2544, 0.4978], ["Se", "4a", 0.1979, 0.2638, 0.0627], ["Se", "4a", 0.2044, 0.0191, 0.8029], ["Se", "4a", 0.2305, 0.4795, 0.335], ["Se", "4a", 0.3959, 0.2364, 0.6222], ["Se", "4a", 0.4635, 0.2485, 0.3021]], "relaxed_in": "r²SCAN+rVV10", "starting_structure": "a measured one from the Crystallography Open Database"}, "notes_on_the_results": {"notes": ["Hubbard U: In1 4d 16.01, In2 4d 16.01, Se1 4p 4.83, Se2 4p 4.58, Se3 4p 4.60, Se4 4p 4.62, Se5 4p 4.84 and Se6 4p 4.55 eV. No other shell gets one. A state counts towards a U by its share on that shell, so the U is smaller, often by half, where the shell's band mixes with another.", "Band gap: those U's give 2.42 eV (Quantum ESPRESSO, which checks it, gives 2.45 eV). It is direct. In plain PBEsol, on the same structure, the gap is 1.45 eV."]}, "run_times": {"this_calculation": ["Octopus, PBEsol ACBN0 self-consistent DFT+U ground state with a second run without U (22 atoms, 2×2×2 k-mesh, 74×44×44 real-space grid): 74 min on 16 vCPUs (AMD EPYC)."]}}